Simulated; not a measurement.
{"formula": "Zn2MnTa2O8", "space_group": "C2/c", "property": "electric field gradients and quadrupole couplings", "method": {"name": "r²SCAN+U (U = 1.7 eV on Mn)", "program": "dft", "known_error": "In our tests on 74 crystals, none a known magnet or with a U, 83 quadrupole couplings lay typically 10% from the measured ones, but small ones can be far off, and in four salts with nearly degenerate d orbitals Fe's Mössbauer splittings were mostly 1.6 to 3 times too large."}, "notes": ["The gradients are for atoms at rest. Vzz is the tensor's principal value of largest size. A coupling is the size of eQVzz/h, for the isotope's tabulated quadrupole moment Q (Stone, IAEA, INDC(NDS)-0833, 2021). A site's number counts its element's sites in the structure's order.", "Spin–orbit coupling is left out, which can move the gradients at and beside Ta. In our tests it moved some heavy elements' by next to nothing, and Bi's in Bi₂Se₃ by over half.", "The gradients are those of the magnetic state, whose order, uneven filling of the orbitals or slight distortion can give a site a gradient or an asymmetry that the structure's symmetry forbids. Where it makes a site's atoms differ, the largest is given. An NQR line leaves out the hyperfine field of that order, which would split it.", "The remaining notes are on the crystal's structure and ground state.", "In our tests on oxides of divalent Mn or Ni, the gap in r²SCAN with a U was mostly too narrow, by up to 1.8 eV.", "r²SCAN+U can choose the wrong magnetic order, or give one to a crystal that really has none."], "caution": "Some of these results are doubtful; see the notes after them.", "structure": {"cell": {"a": 19.35, "b": 5.911, "c": 5.243, "beta": 90.22}, "sites": [["Zn", "8f", 0.22, 0.1522, 0.2341], ["Mn", "4e", 0, 0.156, 0.25], ["Ta", "8f", 0.1173, 0.3404, 0.7339], ["O", "8f", 0.0609, 0.1254, 0.5935], ["O", "8f", 0.0718, 0.3908, 0.0656], ["O", "8f", 0.1805, 0.396, 0.4354], ["O", "8f", 0.1941, 0.1466, 0.8649]], "relaxed_in": "r²SCAN+U (U = 1.7 eV on Mn)", "starting_structure": "a measured one from the Crystallography Open Database"}, "values": {"sites": {"Zn": {"Vzz_1e21_V_per_m2": 6.99, "asymmetry": 0.31, "isotope": "67Zn", "quadrupole_coupling_size_MHz": 20.6, "highest_NQR_line_MHz": 6.08}, "Mn": {"Vzz_1e21_V_per_m2": -1.11, "asymmetry": 0.67, "Vzz_axis": "towards a neighbouring O", "isotope": "55Mn", "quadrupole_coupling_size_MHz": 8.86, "highest_NQR_line_MHz": 2.48}, "Ta": {"Vzz_1e21_V_per_m2": 7.55, "asymmetry": 0.34, "isotope": "181Ta", "quadrupole_coupling_size_MHz": 579, "highest_NQR_line_MHz": 123}, "O1": {"Vzz_1e21_V_per_m2": 1.74, "asymmetry": 0.57, "isotope": "17O", "quadrupole_coupling_size_MHz": 1.08, "highest_NQR_line_MHz": 0.306}, "O2": {"Vzz_1e21_V_per_m2": -1.95, "asymmetry": 0.8, "isotope": "17O", "quadrupole_coupling_size_MHz": 1.21, "highest_NQR_line_MHz": 0.33}, "O3": {"Vzz_1e21_V_per_m2": 3.19, "asymmetry": 0.7, "isotope": "17O", "quadrupole_coupling_size_MHz": 1.97, "highest_NQR_line_MHz": 0.549}, "O4": {"Vzz_1e21_V_per_m2": -2.25, "asymmetry": 0.43, "isotope": "17O", "quadrupole_coupling_size_MHz": 1.39, "highest_NQR_line_MHz": 0.403}}}, "ground_state": {"method": "r²SCAN+U", "program": "dft", "energy_above_hull_meV_per_atom": 8, "magnetic_order": "antiferromagnetic"}, "notes_on_the_results": {"notes": ["By Löwdin's projections, Mn's d orbitals hold 5.19 electrons, and dxy + dx²−y² − (dxz + dyz)/2 − dz² is 0.00, with z along the axis of Vzz. These counts move charge from anions to cations, so they compare only between sites with like neighbours, and to about 0.03 electron. A positive imbalance makes Vzz more positive, but uneven p orbitals, which aren't counted, often outweigh it.", "Where the asymmetry is near 1, Vzz's sign and axis say little."]}, "run_times": {"this_property": ["r²SCAN+U single point with electric field gradients (26 atoms, 128 k-points, spin-polarised): 69 s on 16 vCPUs (AMD EPYC).", "r²SCAN+U single point (26 atoms, 128 k-points, spin-polarised): 63 s on 16 vCPUs (AMD EPYC).", "Together these used 35 vCPU-minutes."]}}